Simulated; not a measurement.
{"formula": "La2Pt6Si", "space_group": "P-3m1", "property": "plasma frequency and Fermi velocity", "method": {"name": "r²SCAN", "program": "The DFT code and BoltzTraP2 26.3.1", "known_error": "In our tests on 28 metals, its plasma frequencies missed the measured ones by 13% in the median and were mostly too high, most of all in the magnets Fe and FeSn, at 1.7 and 2.6 times the measured."}, "notes": ["BoltzTraP2 interpolated the bands from 1032 irreducible k-points. The sums over the Fermi surface are at 300 K, without spin–orbit coupling. The plasma frequency is Drude's, unscreened. All electrons are taken to have one mean free path λ, which isn't calculated. Correlations that make electrons heavier are left out."], "structure": {"cell": {"a": 5.733, "c": 5.928}, "sites": [["La", "2d", "1/3", "2/3", 0.1714], ["Pt", "6i", 0.1695, 0.8305, 0.6981], ["Si", "1a", 0, 0, 0]], "relaxed_in": "r²SCAN", "starting_structure": "a calculated one from the Open Quantum Materials Database"}, "values": {"plasma_frequency_eV": 3.64, "rms_fermi_velocity_1e5_m_per_s": 5.18, "resistivity_times_mean_free_path_1e-16_ohm_m2": 21.5, "lowest_plasma_frequency_eV": 3.37, "highest_plasma_frequency_eV": 4.13, "resistivity_times_mean_free_path_along_best_axis_1e-16_ohm_m2": 15.9, "resistivity_times_mean_free_path_along_worst_axis_1e-16_ohm_m2": 26.0}, "ground_state": {"method": "r²SCAN", "program": "dft", "energy_above_hull_meV_per_atom": 42, "magnetic_order": "none"}, "notes_on_the_results": {"notes": ["The plasma frequency is 3.37 eV in the ab plane and 4.13 along c, with a root mean square of 3.64. On their own k-mesh, these sums have 0.35 states per eV and atom at the Fermi level.", "The resistivity times λ is 26.0 × 10⁻¹⁶ Ω m² in the ab plane and 15.9 along c, with a harmonic mean of 21.5."]}, "run_times": {"this_property": ["r²SCAN single point with band energies (9 atoms, 336 k-points, bands at 62 k-points): 19 s on 4 vCPUs (AMD EPYC).", "r²SCAN single point with band energies, 6 runs (9 atoms, 336 k-points): from 10 s (bands at 165 k-points) to 30 s (bands at 1,032 k-points) on 16 vCPUs (AMD EPYC), summing to 1.9 min.", "BoltzTraP2, band interpolation and Boltzmann transport, 4 runs (9 atoms, 6 bands): from 6 s (62 irreducible k-points) to 9 s (1,032 irreducible k-points) on 4 vCPUs (Intel Xeon), summing to 27 s.", "Together these used 33 vCPU-minutes."]}}